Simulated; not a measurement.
{"formula": "BeBr2", "space_group": "Ibam", "property": "the cohesive energy, and the share of it that comes from correlation", "method": {"name": "AFQMC on cohesion, starting from the crystal as relaxed in r²SCAN+rVV10", "program": "Our DFT code; VASP 6.6.1", "as_run": ["Our DFT code calculated the energy by auxiliary-field quantum Monte Carlo (AFQMC) for the structure that r²SCAN+rVV10 relaxed, in a supercell of 6 atoms at one k-point, with a basis made from PBEsol's orbitals. VASP carried it to the infinite crystal by the random-phase approximation (RPA) on Hartree–Fock orbitals."], "by_quantity": ["cohesive energy: AFQMC"], "in_general": "Auxiliary-field quantum Monte Carlo (AFQMC), without a constraint, in a supercell of up to 168 electrons, carried to the infinite crystal by Hartree–Fock and the random-phase approximation (RPA). It leaves out vibrations and spin–orbit coupling. Our DFT code does the random walk, with harder atomic datasets than a ground state's, at their own cutoff. VASP gives Hartree–Fock and the RPA. Our own scripts choose the supercells, extrapolate in the basis and the k-mesh, and add the parts.", "caveats": ["The error is judged from tests against measurements, the walk's noise and the supercell's shape."]}, "notes": ["Our DFT code calculated the energy by auxiliary-field quantum Monte Carlo (AFQMC) for the structure that r²SCAN+rVV10 relaxed, in a supercell of 6 atoms at one k-point, with a basis made from PBEsol's orbitals. VASP carried it to the infinite crystal by the random-phase approximation (RPA) on Hartree–Fock orbitals.", "All of these leave out spin–orbit coupling, which lowers a free atom of Br. That would make a measured cohesive energy lower by up to 0.10 eV per atom, which the error doesn't include."], "caution": "Some of these results are doubtful; see the notes after them.", "values": {"cohesive_energy_by_AFQMC_in_eV_per_atom": 3.32, "correction_by_AFQMC_to_the_cohesive_energy_in_eV_per_atom": -0.1, "share_of_the_cohesive_energy_that_comes_from_correlation_in_%": 27}, "structure": {"cell": {"a": 5.492, "b": 10.362, "c": 5.52}, "sites": [["Be", "4a", 0, 0, 0.25], ["Br", "8j", 0.2185, 0.1162, 0]], "relaxed_in": "r²SCAN+rVV10", "starting_structure": "a measured one from the Crystallography Open Database"}, "notes_on_the_results": {"notes": ["Cohesive energy by AFQMC: 3.32 ± 0.06 eV per atom, from free atoms that are calculated in the same way, without zero-point motion.", "r²SCAN+rVV10 itself gives 3.42 eV per atom, so the correction by AFQMC is −0.10 ± 0.06.", "That correction is under twice its error, so it doesn't quite settle whether the two methods disagree.", "On the same structure, Hartree–Fock gives 2.41 eV per atom, and with the RPA's correlation on its orbitals it gives 3.17. The walk adds 0.15 to that, since the RPA overstates the free atoms' correlation more than the crystal's. So correlation gives 27 ± 1% of the cohesive energy.", "The error is judged from tests against measurements, the walk's noise and the supercell's shape. Much of it cancels between two forms of one formula, whose corrections have differed by about 0.02 eV per atom in our runs. The walk had 104 orbitals, and was carried to a complete basis by walking with more for each electron in the same cell."], "on_the_method": {"uncertainty_of_the_calculation": {"cohesive energy": "0.06 eV per atom"}}}, "run_times": {"this_calculation": ["Our DFT code, PBEsol ground state (6 atoms, 3×3×3 k-mesh): 3 s on 4 vCPUs (AMD EPYC).", "Our DFT code, free-projection AFQMC energy with its PBEsol orbitals, 2 runs (6 atoms, 1 k-point, 32 correlated electrons): 3.6 min (104 orbitals, statistical error of 0.8 meV per atom) and 4.8 min (192 orbitals, statistical error of 1.0 meV per atom) on 16 vCPUs.", "Our DFT code, free-projection AFQMC energy with its PBEsol orbitals (6 atoms, 1 k-point, 32 correlated electrons, 368 orbitals, statistical error of 0.8 meV per atom): 25 min on 32 vCPUs (Intel Xeon)."]}}